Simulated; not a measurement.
{"formula": "Mn2PdAu2", "space_group": "C2/m", "property": "magnetic ground state among collinear orders", "method": {"name": "r²SCAN", "program": "dft", "known_error": "On metals of V to Ni other than oxides and halides in our tests, it told rightly whether a magnet has a net moment or is an antiferromagnet in 82 of 96, made strong magnets' net moments 14% too large on average, and gave moments to 13 of 22 that have no magnetic order. Its competing phases and elements may have used any of our builds. Put on one zero, their energies agreed within 0.13 meV per atom in nine of ten, but about one magnetic run in fifty ended in another state."}, "notes": ["The moments are spins alone, and a site's is that within a sphere whose radius is about 0.4 of its atom's shortest bond.", "The values with spin–orbit coupling rest on a further run, with no atom moved and the spins started along c. All the others leave it out.", "Plain r²SCAN's moments in the antiferromagnetic metals that we tested were about right where the measured ones are large, but 1 to 2 μB too high where those are about 2 μB or less. Plain r²SCAN also gives moments, small or large, to many metals that have no magnetic order.", "r²SCAN's large moments on Mn made several metals' volumes over 5% too large in our tests."], "caution": "Some of these results are doubtful; see the notes after them.", "structure": {"cell": {"a": 8.706, "b": 3.939, "c": 6.174, "beta": 131.26}, "sites": [["Mn", "4i", 0.4054, 0, 0.1982], ["Pd", "2a", 0, 0, 0], ["Au", "4i", 0.2035, 0, 0.6167]], "relaxed_in": "r²SCAN", "starting_structure": "a calculated one from the Alexandria database"}, "values": {"magnetic_order": "antiferromagnetic", "kind_of_order_is_decided_in_this_method": true, "net_moment_μB_per_formula_unit": 0.0, "site_moments_μB": {"Mn": [4.17, -4.17], "Pd": [0.09, -0.09]}, "with_spin_orbit": {"sizes_of_spin_moments_μB": {"Mn": 4.16}}, "without_it_on_the_same_k_points": {"sizes_of_spin_moments_μB": {"Mn": 4.17}}, "list_of_orders": [{"order": "the ground state's order (spins opposed in all of the Mn–Mn pairs at 2.91 Å and none at 3.74 Å)", "energy_meV_per_magnetic_atom": -68}, {"order": "spins opposed in all of the Mn–Mn pairs at 2.91 Å and all at 3.74 Å", "energy_meV_per_magnetic_atom": -62}, {"order": "spins opposed in 2/3 of the Mn–Mn pairs at 2.91 Å and all at 3.74 Å", "energy_meV_per_magnetic_atom": -25}, {"order": "parallel spins", "energy_meV_per_magnetic_atom": 0}]}, "ground_state": {"method": "r²SCAN", "program": "dft", "energy_above_hull_meV_per_atom": 26}, "notes_on_the_results": {"notes": ["By their coarse meshes of k-points, the list's energies can be several meV off.", "The crystal's relaxation moved far from the starting structure.", "The crystal's relaxation began in space group P-1 with 10 atoms in the primitive cell, and ended within 0.03 Å of the higher symmetry of space group C2/m.", "Spins are opposed in all of the Mn–Mn pairs at 2.91 Å and in none at 3.74 Å.", "This is the lowest state found from 45 collinear starts. The list's distances and energies, per Mn, are from rougher runs with fewer k-points, on one structure close to the final one. With the two compared states relaxed and with the full k-points, this state lies 53 meV per Mn below parallel spins. The list leaves out further states, from +36 up."]}}